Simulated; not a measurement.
{"formula": "LiSH·H2O", "space_group": "C2/m", "property": "band gap", "method": {"name": "HSE06, without phonons or spin–orbit coupling, but for the values that name the coupling", "program": "dft", "known_error": "In our tests on crystals other than halides to which it gave 4 to 6 eV, HSE06 missed 14 measured band gaps by 0.4 eV on average, nearly always too narrow, and 28 edges of absorption by as much, either way."}, "notes": ["Coordinates of k are in the reciprocal axes of the conventional cell."], "structure": {"cell": {"a": 8.798, "b": 9.011, "c": 3.584, "beta": 105.17}, "sites": [["Li", "4g", 0, 0.1658, 0], ["O", "4h", 0, 0.2701, 0.5], ["H", "4i", 0.2757, 0, 0.8305], ["H", "8j", 0.0912, 0.3382, 0.584], ["S", "4i", 0.2306, 0, 0.1617]], "relaxed_in": "r²SCAN+rVV10", "starting_structure": "a calculated one, made by putting other elements into a structure from the Materials Project or the Crystallography Open Database and relaxing it with the learned potential PET-OMat"}, "values": {"band_gap_eV": 5.5, "gap_type": "indirect, but nearly direct", "valence_top_at": "zone-boundary point k = (0, 0, 0.5)", "conduction_bottom_at": "Γ", "least_direct_gap_eV": 5.52, "least_direct_gap_at": "Γ", "band_gap_with_spin_orbit_eV": 5.5}, "ground_state": {"method": "r²SCAN+rVV10", "program": "dft", "energy_above_hull_meV_per_atom": 0, "band_gap_eV": 4.7, "magnetic_order": "none"}, "notes_on_the_results": {"notes": ["Spin–orbit coupling doesn't change the gap in r²SCAN on this structure, and so is taken not to change HSE06's."]}, "run_times": {"this_property": ["HSE06 single point with band energies (12 atoms, 36 k-points, bands at 4 k-points): 4 s on 16 vCPUs (AMD EPYC).", "r²SCAN single point, 2 runs (12 atoms): 6 s (81 k-points) and 9 s (288 k-points) on 4 vCPUs (Intel Xeon).", "r²SCAN single point with band energies (12 atoms, 81 k-points, bands at 156 k-points): 3 s on 16 vCPUs (AMD EPYC).", "r²SCAN single point with band energies, 2 runs (12 atoms, 81 k-points): 5 s (bands at 20 k-points) and 7 s (bands at 10 k-points) on 4 vCPUs (Intel Xeon).", "r²SCAN+SOC single point with band energies (12 atoms, 81 k-points, with a search for the band edges over many further k-points): 7 s on 16 vCPUs (Intel Xeon).", "Together these used 5.5 vCPU-minutes.", "Of these, the runs added for a study of the band edges with spin–orbit coupling (methods run: r²SCAN, r²SCAN+SOC) used 4.5 vCPU-minutes.", "A calculation may also rest on runs that weren't added for it."]}}